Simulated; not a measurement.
{"property": "formation energy and charge levels of a defect in a 2D semiconductor or insulator", "host": "monolayer PdS₂ (pentagonal)", "formula": "PdS2", "defect": "an adatom of K", "symbol": "K_ad", "series": ["Adatoms on monolayer PdS₂, with what is put in changing", "Monolayers with K as an adatom, with the host changing"], "method": "Plane-wave PAW DFT in our DFT code, on a free-standing monolayer that repeats only in its plane, with no symmetry and no vibrations. r²SCAN+rVV10 made 86 rough relaxations in a cell of 48 sites at one k-point, from different sites, remade bonds, random moves and net spins, and from the lowest neutral shapes among 120 relaxations in a learned potential. The search had no starts from the learned potential PET-MAD. In 3,051 other cases its starts gave a neutral form over 0.1 eV (4% of a typical gap) below the other first starts' in 1.0%, and such a form of another defect in 2.4%. That test covered only neutral states. r²SCAN+rVV10 relaxed the lowest few at each charge in the main cell of 72 sites at Γ, and HSE06, which has no dispersion here, relaxed the lowest few of those, and each charge's shape at the next. r²SCAN+rVV10 also tried HSE06's lowest. rev-vdW-DF2 relaxed only r²SCAN+rVV10's lowest, or failing that HSE06's. Each of these three functionals has its own lattice, which is held. Forces were brought under 0.025 eV/Å. The charges from −2 to +2 were tried. The screened hybrid is a single point on HSE06's structure. It is r²SCAN with a share of exact exchange that follows the sheet's calculated screening, from 7% at short range to 100% at long range. Spin–orbit coupling is only in the values that name it, which are single points with any moment along the normal. Each listed charge's lowest state in the main cell was tested by our DFT code's search for lower electronic states. A charged cell is corrected to a lone defect by our own form of the dielectric-slab correction (after Komsa and others, Phys. Rev. X 4, 031044), with r²SCAN+rVV10's static polarisabilities and the far atoms' potentials.", "lab_check_and_known_error": "This kind missed its lab check for levels, sites and ionisation energies, and passed it for the type of doping. The levels were measured by tunnelling in Mo and W dichalcogenides on substrates, while these sheets are free, and are themselves uncertain by 0.1 to 0.35 eV. With spin–orbit shifts added, HSE06's one-electron levels missed 21 measured depths by 0.30 eV on average (14% of the gap, against a mark of 10%), mostly by being shallower, and ordered 87% of clearly different pairs rightly. Its charge transition levels missed 12 by 0.29 eV (15%), the screened hybrid's by 0.27 (14%), and both ordered only 55% rightly. HSE06 had the measured type of doping in 24 of 26 cases, and the site, shape or spin in 10 of 14, some of them measured on thicker crystals, and two hosts' ionisation energies missed by 3% on average. Before doubtful measurements were set aside those were 25 of 29, 10 of 15 and, for three hosts, 6%. No formation energy was checked against a measurement. In r²SCAN+rVV10, and mostly in Mo and W dichalcogenides, a cell about twice as large moved formation energies and levels by 0.02 eV on average (under 1% of the mean energy or gap), though a shallow carrier's can move by 0.2. In that functional VASP repeated 49 formation energies to 0.02 eV on average (0.7% of their mean size), and 99 levels to under 0.01 eV (0.3% of the gap). In 59 cases from across this kind, a search with three times the starts found an HSE06 state that was over 0.1 eV lower (4% of a typical gap) at 10 of 195 charges, by up to 0.85 eV, though at none in a Mo or W dichalcogenide.", "definitions": "A defect counts as named while its guests stay near their sites and no other atom leaves its own by most of a bond. Other defects of the same atoms, such as swaps, weren't searched in full. Charge transition levels are thermodynamic, between the lowest shapes and spins found at each charge, and include the weakly screened energy of charging a sheet in vacuum. Of the band gaps, only the screened hybrid's and G₀W₀'s have that energy too, so a level just beyond another method's edge (a negative depth) can be inside a free sheet's gap. The screened hybrid's depths can be a few tenths of an eV too large, as its gap is mostly wider than G₀W₀'s and lacks spin–orbit coupling. A substrate or a dielectric would narrow the gap, and make donors and acceptors shallower. A carrier spreads over the cell if its mean weight on the outer half of the atoms is over 60% of that on all. A charge that is only such a carrier isn't counted, and a method that doesn't hold a charge has no value for its levels. A defect that is positive at mid-gap acts as a donor, and one that is negative as an acceptor, while a neutral one may still be a deep trap. There two charges are given where a level lies within 0.1 eV, and a neutral defect's spread carrier counts as given up. The screening length is 2π times the in-plane polarisability. One-electron levels are Kohn–Sham eigenvalues above that method's valence band, aligned by the far atoms with no charge correction. They're among the ten bands on either side of the last filled one, less those that spread over the cell. Without spin or spin–orbit coupling each holds two electrons. HSE06's solid reservoirs have r²SCAN+rVV10's cells, which are scaled to its own minimum unless they hold layers, chains or molecules. In a limit that is rich in one of the host's elements, the monolayer sets the other's, and no further compound is considered. A method in which the monolayer is unstable against its elements has no such limits. Heights count from the bent sheet, and nearest atoms are in Å from the defect's middle, with z along the normal. Moments are Hirshfeld's. A small v is a vacancy.", "notes": ["HSE06 suits metals poorly, so its formation energies that rest on metallic Pd are less sure, though the levels don't rest on that. In HSE06, r²SCAN+rVV10 and rev-vdW-DF2 that metal has a cohesion of about 3.0, 4.4 and 4.0 eV an atom.", "K_ad(-1) is counted, in r²SCAN+rVV10 and the runs that start from it, with a net spin of 2 μB and another shape. There: One K lies 1.83 Å beyond the sheet's outer plane of atoms, in a hollow, with 3 S at 3.12 (×2) and 3.35 Å and 2 Pd at 3.13 and 3.35 Å. The sheet bends by 0.5 Å across the cell.", "K_ad(-1) has another spin within 0.05 eV in HSE06, so its spin is undecided.", "At the charge +2 a relaxation of the main cell gave no result in r²SCAN+rVV10, so a state or a level may be missing.", "At the charge -2, r²SCAN+rVV10 didn't hold a further electron at the defect."], "host_values": {"lattice_constants_Å": {"HSE06": [5.427, 5.524], "r²SCAN+rVV10": [5.407, 5.526], "rev-vdW-DF2": [5.435, 5.551]}, "bonds_in_HSE06_Å": {"S–S": [2.08], "Pd–S": [2.31, 2.32]}, "band_gap_eV": {"HSE06": 2.19, "screened hybrid": 2.76, "r²SCAN+rVV10": 1.44, "rev-vdW-DF2": 1.3, "r²SCAN+rVV10 with spin–orbit coupling": 1.41, "G₀W₀ from r²SCAN, on HSE06's structure": 2.49}, "valence_band_from_the_vacuum_eV": {"HSE06": -6.2, "screened hybrid": -6.53, "r²SCAN+rVV10": -5.75, "rev-vdW-DF2": -5.78, "r²SCAN+rVV10 with spin–orbit coupling": -5.75}, "static_screening_length_in_r²SCAN+rVV10_Å": 24.8, "formation_energy_eV_per_formula_unit": {"HSE06": -1.29, "r²SCAN+rVV10": -0.65, "rev-vdW-DF2": -0.58}}, "formation_energy_when_neutral_eV": {"from bcc K": {"HSE06": -0.9, "r²SCAN+rVV10": -1.25, "rev-vdW-DF2": -1.14}}, "energy_released_as_the_free_neutral_atom_joins_the_sheet_eV": {"HSE06": 1.74, "r²SCAN+rVV10": 2.17, "rev-vdW-DF2": 1.97}, "charge_with_the_Fermi_level_at_mid_gap": {"HSE06": "+1", "screened hybrid": "+1", "r²SCAN+rVV10": "+1", "rev-vdW-DF2": "+1"}, "charges_stable_within_the_gap": {"HSE06": [1, 0], "screened hybrid": [1, 0]}, "charge_transition_levels": [{"transition": "(+1/0)", "from_the_vacuum_eV": {"HSE06": -4.68, "screened hybrid": -4.75, "r²SCAN+rVV10": -4.79, "rev-vdW-DF2": -4.94, "r²SCAN+rVV10 with spin–orbit coupling": -4.78}, "above_the_valence_band_eV": {"HSE06": 1.52, "screened hybrid": 1.78, "r²SCAN+rVV10": 0.97, "rev-vdW-DF2": 0.84, "r²SCAN+rVV10 with spin–orbit coupling": 0.96}, "below_the_conduction_band_eV": {"HSE06": 0.66, "screened hybrid": 0.98, "r²SCAN+rVV10": 0.47, "rev-vdW-DF2": 0.46, "r²SCAN+rVV10 with spin–orbit coupling": 0.45}}, {"transition": "(0/-1)", "caution": "Some of these results are doubtful; see the notes after them.", "from_the_vacuum_eV": {"HSE06": -3.49, "screened hybrid": -3.62, "r²SCAN+rVV10": -3.84, "r²SCAN+rVV10 with spin–orbit coupling": -3.83}, "above_the_valence_band_eV": {"HSE06": 2.72, "screened hybrid": 2.91, "r²SCAN+rVV10": 1.92, "r²SCAN+rVV10 with spin–orbit coupling": 1.91}, "below_the_conduction_band_eV": {"HSE06": -0.53, "screened hybrid": -0.15, "r²SCAN+rVV10": -0.48, "r²SCAN+rVV10 with spin–orbit coupling": -0.5}, "notes_on_the_results": {"caution": ["At the charge -1, r²SCAN+rVV10 has another shape or spin than HSE06, and rev-vdW-DF2 starts from that."]}}], "agreement_of_the_methods": "HSE06, r²SCAN+rVV10 and rev-vdW-DF2 agree on the sign of the formation energy from the elements, and span 0.35 eV, or 28% of the largest. HSE06, screened hybrid, r²SCAN+rVV10 and rev-vdW-DF2 agree on its charge at mid-gap. From the vacuum, the 4 functionals' (+1/0) levels span 0.26 eV, or 12% of HSE06's gap. From the vacuum, the 3 functionals' (0/-1) levels span 0.35 eV, or 16% of HSE06's gap.", "states": [{"charge": 1, "method": "HSE06", "net_spin_μB": 0, "structure": "One K lies 2.20 Å beyond the sheet's outer plane of atoms, in a hollow, with 3 S at 3.27, 3.29 and 3.56 Å and 2 Pd at 3.43 and 3.54 Å.", "Bader_charges_e": ["K +0.91"], "one_electron_levels_in_the_gap_eV": {"HSE06": ["2.14 (×2): empty, 52% on S, 47% on Pd"], "r²SCAN+rVV10 with spin–orbit coupling": ["1.38 (×4): empty"]}, "charge_correction_eV": 0.96, "nearest_atoms": ["K 0.00 0.00 2.79", "S -1.60 -1.81 0.58", "S 2.24 0.95 0.57", "Pd -1.04 1.57 -0.08", "Pd 1.69 -1.21 -0.08", "S -0.47 -0.59 -0.69"]}, {"charge": 0, "method": "HSE06", "net_spin_μB": 1, "structure": "One K lies 1.95 Å beyond the sheet's outer plane of atoms, in a hollow, with 2 Pd at 3.12 and 3.52 Å and 4 S at 3.21, 3.24, 3.43 and 3.66 Å. The sheet bends by 0.2 Å across the cell.", "largest_moments_μB": ["Pd 0.45", "S 0.08", "S 0.08", "S 0.08", "S 0.07"], "Bader_charges_e": ["K +0.89"], "one_electron_levels_in_the_gap_eV": {"HSE06": ["1.65: up, filled, 58% on S, 42% on Pd"], "r²SCAN+rVV10 with spin–orbit coupling": ["1.35: filled"]}, "nearest_atoms": ["K 0.00 0.00 2.40", "Pd -0.96 1.29 -0.27", "S 2.34 0.68 0.30", "S -1.48 -2.12 0.45", "S -0.38 -0.95 -0.87", "Pd 1.78 -1.52 -0.23"], "next_states_found": [{"higher_by_eV": {"HSE06": 0.26}, "net_spin_μB": 1, "structure": "One K lies 2.13 Å beyond the sheet's outer plane of atoms, in a hollow, with 2 Pd at 3.17 and 3.79 Å and 4 S at 3.19, 3.26, 3.48 and 3.54 Å. Of the host's atoms, these have drawn apart: S–S from 2.08 to 2.65 Å."}]}, {"charge": -1, "method": "HSE06", "net_spin_μB": 0, "structure": "One K lies 2.09 Å beyond the sheet's outer plane of atoms, in a hollow, with 4 S at 3.08, 3.16, 3.39 and 3.46 Å and 2 Pd at 3.15 and 3.69 Å. Of the host's atoms, these have drawn apart: S–S from 2.08 to 3.41 Å. The sheet bends by 0.3 Å across the cell.", "Bader_charges_e": ["K +0.86"], "one_electron_levels_in_the_gap_eV": {"HSE06": ["0.09: filled, 66% on S, 33% on Pd", "0.40: filled, 73% on S, 26% on Pd", "1.25: filled, 81% on S, 17% on Pd"], "r²SCAN+rVV10 with spin–orbit coupling": ["1.36 (×2): filled"]}, "charge_correction_eV": 0.6, "nearest_atoms": ["K 0.00 0.00 2.75", "S 2.65 0.54 1.29", "Pd 0.86 1.25 -0.01", "S 1.29 -2.15 0.82", "S -2.41 0.71 0.48", "S 0.31 -0.93 -0.56"], "next_states_found": [{"higher_by_eV": {"HSE06": 0.0}, "net_spin_μB": 2, "structure": "One K lies 1.78 Å beyond the sheet's outer plane of atoms, in a hollow, with 3 S at 3.11, 3.14 and 3.38 Å and 2 Pd at 3.14 and 3.30 Å. The sheet bends by 0.5 Å across the cell."}]}], "run_times": ["r²SCAN+rVV10 single point in our DFT code (48 atoms): 17 s on 4 vCPUs (AMD EPYC).", "r²SCAN+rVV10 rough relaxations of the search, up to eight in turn, in our DFT code, 17 runs (49 atoms): 69 to 2,600 s each on 4 vCPUs (AMD EPYC 9755).", "relaxations with a learned potential, and not DFT (49 atoms): 3 s on one shared H100.", "r²SCAN+rVV10 single point in our DFT code, 5 runs (72 to 73 atoms): 18 to 79 s each on 16 vCPUs (AMD EPYC, AMD EPYC 9755).", "r²SCAN+rVV10 relaxation in our DFT code, 7 runs (73 atoms): 60 to 195 s each on 16 vCPUs (AMD EPYC 9755, Intel Xeon 6975P-C).", "HSE06 single point in our DFT code (72 atoms): 10 s on one H200.", "HSE06 relaxation in our DFT code, 8 runs (73 atoms): 12 to 23 s each on one H100.", "HSE06 search for a lower electronic state in our DFT code, 4 runs (73 atoms): 24 to 41 s each on one H100.", "r²SCAN+rVV10 search for a lower electronic state in our DFT code, 4 runs (73 atoms): 171 to 215 s each on 16 vCPUs (AMD EPYC 9755, Intel Xeon Platinum 8488C).", "screened hybrid single point in our DFT code (72 atoms): 20 s on one H100.", "screened hybrid single point with a search for a lower electronic state in our DFT code, 3 runs (73 atoms): 28 to 64 s each on one H100.", "rev-vdW-DF2 single point in our DFT code (72 atoms): 16 s on 16 vCPUs (AMD EPYC).", "rev-vdW-DF2 relaxation with a search for a lower electronic state in our DFT code, 3 runs (73 atoms): 36 to 167 s each on 16 vCPUs (AMD EPYC 9755, Intel Xeon 6975P-C).", "r²SCAN+rVV10 spin–orbit single point in our DFT code (72 atoms): 13 s on one H100.", "r²SCAN+rVV10 spin–orbit single point with a search for a lower electronic state in our DFT code, 3 runs (73 atoms): 13 to 27 s each on one H100."]}